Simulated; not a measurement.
{"formula": "Na3CeSc3Se8", "space_group": "R-3m", "property": "electric field gradients and quadrupole couplings", "method": {"name": "r²SCAN+rVV10", "program": "dft", "known_error": "In our tests on 74 crystals, 83 quadrupole couplings of various elements lay typically 10% from the measured ones, and within 25% four times in five, though small ones can be far off."}, "notes": ["The gradients are for atoms at rest. Vzz is the tensor's principal value of largest size. A coupling is the size of eQVzz/h, for the isotope's tabulated quadrupole moment Q (Stone, IAEA, INDC(NDS)-0833, 2021). A site's number counts its element's sites in the structure's order.", "Spin–orbit coupling is left out, which can move the gradients at and beside Ce. In our tests it moved some heavy elements' by next to nothing, and Bi's in Bi₂Se₃ by over half.", "The remaining notes are on the crystal's structure and ground state.", "r²SCAN leaves the 4f electron of trivalent Ce at the Fermi level, which can make an insulator a metal. A partly filled 4f shell has several states in r²SCAN, and a calculation can end in one that is up to 0.1 eV per atom above the lowest."], "caution": "The crystal's structure or ground state is in some doubt; see the notes after the results.", "values": {"sites": {"Na": {"Vzz_1e21_V_per_m2": -0.169, "asymmetry": 0.36, "Vzz_axis": "at 33° to its shortest bond (to Se)", "isotope": "23Na", "quadrupole_coupling_size_MHz": 0.425, "highest_NQR_line_MHz": 0.217}, "Ce": {"Vzz_1e21_V_per_m2": 5.48, "asymmetry": 0.0}, "Sc": {"Vzz_1e21_V_per_m2": 0.49, "asymmetry": 0.58, "isotope": "45Sc", "quadrupole_coupling_size_MHz": 2.61, "highest_NQR_line_MHz": 0.539}, "Se1": {"Vzz_1e21_V_per_m2": -0.84, "asymmetry": 0.0}, "Se2": {"Vzz_1e21_V_per_m2": -3.47, "asymmetry": 0.21}}}, "structure": {"cell": {"a": 7.909, "c": 20.458}, "sites": [["Na", "9d", 0.5, 0, 0.5], ["Ce", "3a", 0, 0, 0], ["Sc", "9e", 0.5, 0, 0], ["Se", "6c", 0, 0, 0.2596], ["Se", "18h", 0.1595, 0.8405, 0.5914]], "relaxed_in": "r²SCAN+rVV10", "starting_structure": "a calculated one from the Alexandria database"}, "ground_state": {"method": "r²SCAN+rVV10", "program": "dft", "energy_above_hull_meV_per_atom": 46, "magnetic_order": "none"}, "notes_on_the_results": {"notes": ["The remaining notes are on the crystal's structure and ground state.", "At its size, the gap in r²SCAN+rVV10 is typically 20 to 40% too narrow, by our tests, and can be under half the real one.", "Its Ce comes out tetravalent, with no moment, which is doubtful in a compound without N, O, F or Cl: in our tests Ce was trivalent in all 30 such compounds that had a gap and a measured structure, though most of their formulas ask for that. So the real crystal, if it exists, may have moments on Ce, and then a narrower gap or none, whatever the method's usual error."]}, "run_times": {"this_property": ["r²SCAN+rVV10 single point with electric field gradients (15 atoms, 5×5×5 k-mesh): 44 s on 4 vCPUs (Intel Xeon)."]}}